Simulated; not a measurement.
{"formula": "C8H4CuN4NiS4", "space_group": "P4_2/mmc", "property": "magnetic ground state among collinear orders", "method": {"name": "r²SCAN+rVV10", "program": "dft", "known_error": "On metals with no moment on V to Ni or in an f shell in our tests, it told rightly whether a magnet has a net moment or is an antiferromagnet in 4 of 7, gave moments to 7 of 18 that have no magnetic order, and made weak magnets' moments several times too large. Its competing phases and elements may have used one too. Put on one zero, their energies agreed within 0.13 meV per atom in nine of ten, but about one magnetic run in fifty ended in another state."}, "notes": ["The moments are spins alone, and a site's is that within a sphere whose radius is about 0.4 of its atom's shortest bond.", "Without a U, r²SCAN+rVV10 can turn an insulating salt or complex with moments into a metal.", "r²SCAN+rVV10 can give a metal moments that are too large, or that the real one lacks, and can choose the wrong order."], "caution": "Some of these results are doubtful; see the notes after them.", "values": {"magnetic_order": "ferromagnetic", "kind_of_order_is_decided_in_this_method": false, "net_moment_μB_per_formula_unit": 0.98, "magnetisation_T": 0.031, "site_moments_μB": {"Cu": 0.59, "N": 0.06}, "spin_polarisation_at_fermi_level_percent": -58, "list_of_orders": [{"order": "spins opposed in all of the Cu–Cu pairs at 6.80 Å and all at 8.08 Å", "energy_meV_per_magnetic_atom": -2.7}, {"order": "spins opposed in all of the Cu–Cu pairs at 6.80 Å and half at 8.08 Å", "energy_meV_per_magnetic_atom": -2.6}, {"order": "spins opposed in all of the Cu–Cu pairs at 6.80 Å and none at 8.08 Å", "energy_meV_per_magnetic_atom": -2.6}, {"order": "spins opposed in half of the Cu–Cu pairs at 6.80 Å and all at 8.08 Å", "energy_meV_per_magnetic_atom": -1.3}, {"order": "parallel spins", "energy_meV_per_magnetic_atom": 0}]}, "structure": {"cell": {"a": 6.797, "c": 16.152}, "sites": [["Cu", "2e", 0, 0, 0.25], ["Ni", "2c", 0, 0.5, 0], ["C", "8o", 0, 0.399, 0.3285], ["C", "8o", 0, 0.395, 0.1853], ["N", "8o", 0, 0.2961, 0.2569], ["H", "8o", 0, 0.3154, 0.3853], ["S", "8o", 0, 0.273, 0.0927]], "relaxed_in": "r²SCAN+rVV10", "starting_structure": "a measured one from the Crystallography Open Database"}, "ground_state": {"method": "r²SCAN+rVV10", "program": "dft", "energy_above_hull_meV_per_atom": 255}, "notes_on_the_results": {"notes": ["By their coarse meshes of k-points, the list's energies can be several meV off.", "The polarisation is averaged over about 0.1 eV, and is negative since it favours the minority spin.", "The magnetic order is undecided, since the lowest states are too close to rank with confidence. One of them has opposed spins and no net moment, and the values are for another.", "This is the lowest state found from 12 collinear starts. The list's distances and energies, per Cu, are from rougher runs with fewer k-points, on the structure relaxed from parallel spins. The differences below zero are too small for those runs to tell, and weren't followed up. The list leaves out further states, from −1.0 up.", "The ground state's Fermi level lies about 0.3 eV below a gap of about 0.7 eV, with 2 holes between them for every 44 atoms. The majority spin has a gap of 0.98 eV, with the Fermi level within 0.05 eV of its lower edge."]}}